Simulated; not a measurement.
{"formula": "MnNiGe", "space_group": "Pnma", "property": "magnetocrystalline anisotropy and orbital moments", "method": {"name": "r²SCAN with spin–orbit coupling, in the projected form, by second variation, summed by tetrahedra, without the spins' canting", "program": "dft", "known_error": "On 20 ferromagnetic metals in our tests, given their measured structures and orders, it had the measured easy direction for 16 and the anisotropy constant within a factor of two for 10, but another order can reverse its sign. r²SCAN has no unique form for spins that can tilt. On 60 random magnets with small cells, in the DFT code but with smearing, older PAW data and coarser k-meshes, the spin–orbit part in its multicollinear form, which we trust less, differed from the projected form's by a median of 21%, and had the other sign for 6."}, "notes": ["The anisotropy is for 0 K, and includes the dipolar energy. We haven't tested the orbital moments against measurements.", "The remaining notes are on the crystal's structure and ground state.", "A real form can lie above another if it is made at high pressure or temperature. DFT can also misrank two forms, as r²SCAN puts rutile above anatase, and hcp Co above bcc.", "r²SCAN can give a metal moments that are too large, or that the real one lacks, and can choose the wrong order.", "r²SCAN's large moments on Mn made several metals' volumes over 5% too large in our tests."], "caution": "Some of these results are doubtful; see the notes after them.", "structure": {"cell": {"a": 6.094, "b": 3.678, "c": 7.05}, "sites": [["Mn", "4c", 0.0305, 0.25, 0.1786], ["Ni", "4c", 0.1429, 0.25, 0.56], ["Ge", "4c", 0.2595, 0.25, 0.874]], "relaxed_in": "r²SCAN", "starting_structure": "a calculated one from the Materials Project"}, "values": {"anisotropy_constant_MJ_per_m3": 0.0031, "anisotropy_energy_meV_per_magnetic_atom": 0.0008, "hard_axis": "c", "direction_is_clear_of_the_k_point_error": false, "spin_magnetisation_T": 0.98, "orbital_moments_μB": {"spins along b": {"Mn": 0.013, "Ni": 0.001}, "spins along a": {"Mn": 0.015, "Ni": 0.004}}}, "ground_state": {"method": "r²SCAN", "program": "dft", "energy_above_hull_meV_per_atom": 14, "magnetic_order": "ferromagnetic"}, "notes_on_the_results": {"notes": ["Spin–orbit coupling is added to the collinear state by second variation. In r²SCAN the spin moments within atomic spheres are Mn 3.53, Ni −0.03, Ge −0.11 μB.", "The easiest direction comes out as b. Spins along a cost 0.0008 meV per magnetic atom more, and along c, the hardest, 0.1134. The barrier between the first two is K = 0.003 MJ/m³, to within about 0.015 from the k-points and how they are summed. K is too near its error, so which direction is easier isn't settled.", "In meV per magnetic atom, the energy along a less that along b is made of +0.0047 from spin–orbit coupling in second variation with smearing, −0.0003 from removing the smearing and −0.0036 from the dipolar fields between the atoms (without a sample's shape). Half the change in each element's spin–orbit energy is Mn +0.0049, Ni +0.0038, Ge −0.0045. That splits what two elements cause together equally between them, and would add up to the first part if second order were exact.", "Orbital moments are means over a site's atoms, projected on orthogonalised (Löwdin) atomic orbitals, in second variation, and positive where parallel to the atom's spin.", "The anisotropy field 2|K|/M would be 0.0079 T and the hardness 0.06, but no field, magnetic hardness or energy product is given as a value, since K's sign isn't settled.", "The dipolar part is summed over the spin density of the run without spin–orbit coupling. It leaves out each atom's field on itself, taking an atom to be all the points that lie nearest to it. With touching spheres as the atoms, it would be −0.0046 meV per magnetic atom, in place of −0.0036.", "In its projected form, r²SCAN sees the spin density only along the direction that is being tested, so a tilt of the spins away from that direction has no exchange field. Symmetry lets the spins cant when they lie along some of these directions. The projected form leaves out the energy of that canting, which can exceed the whole anisotropy, and reverse its sign.", "The finest k-mesh has 2,048 points. The directions' energies are summed on it by tetrahedra, which have no smearing but converge more slowly with the k-mesh. The density, the spin and orbital moments and the elements' shares have a Gaussian smearing of 0.1 eV. The PAW data and the cutoff, of 528 eV, are the defaults of the DFT code.", "The remaining notes are on the crystal's structure and ground state.", "The crystal lies 14 meV per atom above another structure of this formula, one from our own calculations in space group P-62m."]}, "run_times": {"this_property": ["r²SCAN single point (12 atoms, 256 k-points, spin-polarised): 44 s on 8 vCPUs (Intel Xeon).", "NumPy and SciPy, dipolar sum over the spin density: 11 s on 8 vCPUs (Intel Xeon).", "r²SCAN single point with force-theorem magnetic anisotropy, continued from the converged state (12 atoms, 256 k-points, 2,048-point k-mesh for the non-self-consistent bands, spin-polarised): 7.5 min on 8 vCPUs (Intel Xeon).", "Together these used 67 vCPU-minutes."]}}